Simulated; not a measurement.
{"series": "CH3C(CH2)N* → CH2C(CH2)N* + H*, on the clean faces of conductors", "what_changes": "the face", "about": "These values are gathered from the members' own records, and the series may have further members that aren't given here. A pair of members is compared in the methods that have both. The methods disagree on it if two put it in opposite orders, each by more than any stated margin, and it's otherwise too close to tell if one is within that margin. Signs are counted likewise. A percentage is null where the mean size is within the margin. Agreement between methods doesn't show that they're right.", "quantities": [{"quantity": "the reaction's energy, in eV", "methods_and_checks": ["Plane-wave PAW DFT. rev-vdW-DF2 made the structures and vibrations, from starts that learned potentials proposed, and r²SCAN+rVV10, optB88-vdW and RPBE are single points on those structures. optB88-vdW is close kin to rev-vdW-DF2, so their agreement shows little, and RPBE has no dispersion, so it binds large fragments too weakly. A star marks what is adsorbed. Each fragment is alone in its cell on a clean face, where a film that grows is crowded and rough. Energies are electronic, with no zero-point energy unless they say so. Against 9 binding energies of H, O and small molecules on Ru, Rh and Ir, derived from measurements, the mean absolute error was 0.33 eV (29% of the mean size) in rev-vdW-DF2, 0.49 (43%) in r²SCAN+rVV10, 0.33 (29%) in optB88-vdW and 0.29 (25%) in RPBE. In rev-vdW-DF2, all of them were too strong. RPBE's error is mostly that of NH₃ and two alkanes, which it binds too weakly or not at all. In rev-vdW-DF2, 7 differences between them of over 0.2 eV (0.61 on average) were 25% off, and 100% had the right sign. So rev-vdW-DF2 missed our pass mark (0.2 eV and 25%, with differences under 50% off and 85% right in sign). Trends between faces are barely tested. No measured case had a halogen, a precursor or a large ligand, or was on Mo or a compound."], "members": [{"member": "NiAl(100)", "rev-vdW-DF2": -0.96, "r²SCAN+rVV10": -1.03, "optB88-vdW": -1.01, "RPBE": -0.79}, {"member": "NiSi(010)", "rev-vdW-DF2": -0.12, "r²SCAN+rVV10": -0.26, "optB88-vdW": -0.09, "RPBE": 0.02}, {"member": "NiSi(111)", "note": "CH2C(CH2)N* moves an atom of the slab by 0.97 Å, so it doesn't simply lie on the face as that was cut.", "rev-vdW-DF2": -0.33, "r²SCAN+rVV10": -0.58, "optB88-vdW": -0.32, "RPBE": -0.22}, {"member": "NiSi₂(111)", "rev-vdW-DF2": 0.03, "r²SCAN+rVV10": -0.08, "optB88-vdW": -0.03, "RPBE": 0.03}, {"member": "TaSi₂(10-12)", "note": "CH3C(CH2)N* moves an atom of the slab by 0.9 Å, so it doesn't simply lie on the face as that was cut.", "rev-vdW-DF2": 0.41, "r²SCAN+rVV10": 0.35, "optB88-vdW": 0.38, "RPBE": 0.3}, {"member": "η₂-CuAl(001)", "rev-vdW-DF2": 0.2, "r²SCAN+rVV10": 0.16, "optB88-vdW": 0.15, "RPBE": 0.36}, {"member": "θ-CuAl₂(001)", "note": "CH2C(CH2)N* moves an atom of the slab by 1.01 Å, so it doesn't simply lie on the face as that was cut.", "rev-vdW-DF2": -0.14, "r²SCAN+rVV10": -0.02, "optB88-vdW": -0.3, "RPBE": -0.09}], "agreement": {"margin": 0.05, "all methods but RPBE": {"on_each_member's_sign": {"agree": 5, "disagree": 0, "too_close_to_tell": 2}, "on_each_pair's_order": {"agree": 18, "disagree": 2, "too_close_to_tell": 1}}, "all methods": {"on_each_member's_sign": {"agree": 4, "disagree": 0, "too_close_to_tell": 3}, "on_each_pair's_order": {"agree": 16, "disagree": 3, "too_close_to_tell": 2}}, "r²SCAN+rVV10 against rev-vdW-DF2": {"on_each_member's_sign": {"agree": 5, "disagree": 0, "too_close_to_tell": 2}, "on_each_pair's_order": {"agree": 19, "disagree": 1, "too_close_to_tell": 1}, "mean_difference": -0.0786, "mean_absolute_difference_as_percent_of_the_mean_size": 36.1, "mean_absolute_difference_in_changes_between_members_as_percent_of_their_mean_size": 25.5}, "optB88-vdW against rev-vdW-DF2": {"on_each_member's_sign": {"agree": 6, "disagree": 0, "too_close_to_tell": 1}, "on_each_pair's_order": {"agree": 19, "disagree": 0, "too_close_to_tell": 2}, "mean_difference": -0.0443, "mean_absolute_difference_as_percent_of_the_mean_size": 17.8, "mean_absolute_difference_in_changes_between_members_as_percent_of_their_mean_size": 13.7}, "RPBE against rev-vdW-DF2": {"on_each_member's_sign": {"agree": 5, "disagree": 0, "too_close_to_tell": 2}, "on_each_pair's_order": {"agree": 18, "disagree": 1, "too_close_to_tell": 2}, "mean_difference": 0.0743, "mean_absolute_difference_as_percent_of_the_mean_size": 33.8, "mean_absolute_difference_in_changes_between_members_as_percent_of_their_mean_size": 23.4}}}, {"quantity": "the barrier, as the rise from the reactants to the highest of them, the top and the products, in eV", "methods_and_checks": ["Plane-wave PAW DFT. rev-vdW-DF2 made the structures and vibrations, from starts that learned potentials proposed, and r²SCAN+rVV10, optB88-vdW and RPBE are single points on those structures. optB88-vdW is close kin to rev-vdW-DF2, so their agreement shows little, and RPBE has no dispersion, so it binds large fragments too weakly. A star marks what is adsorbed. Each fragment is alone in its cell on a clean face, where a film that grows is crowded and rough. Energies are electronic, with no zero-point energy unless they say so. Against 15 barriers of small molecules on Ru, Rh, Ir and NiAl, derived from measurements (three are those of functionals that match molecular beams, one of them RPBE), the mean absolute error was 0.41 eV (46% of the mean size) in rev-vdW-DF2, 0.50 (55%) in r²SCAN+rVV10, 0.35 (39%) in optB88-vdW and 0.16 (18%) in RPBE. On average rev-vdW-DF2 put the 7 from the gas 0.56 eV (77%) too low, the 5 splittings on the surface 0.29 eV (31%) too low and the 3 recombinations 0.28 eV (22%) too high. In rev-vdW-DF2, 29 differences between them of over 0.2 eV (0.87 on average) were 58% off, and 86% had the right sign. So rev-vdW-DF2 missed our pass mark (0.2 eV and 25%, with differences under 50% off and 85% right in sign). RPBE met it. Trends between faces are barely tested. No measured case had a halogen, a precursor or a large ligand, or was on Mo or a silicide."], "members": [{"member": "NiAl(100)", "rev-vdW-DF2": 0.88, "r²SCAN+rVV10": 1.01, "optB88-vdW": 0.84, "RPBE": 0.97}, {"member": "NiSi(010)", "rev-vdW-DF2": 0.67, "r²SCAN+rVV10": 0.65, "optB88-vdW": 0.77, "RPBE": 0.8}, {"member": "NiSi(111)", "note": "CH2C(CH2)N* moves an atom of the slab by 0.97 Å, so it doesn't simply lie on the face as that was cut.", "rev-vdW-DF2": 1.09, "r²SCAN+rVV10": 1.15, "optB88-vdW": 1.14, "RPBE": 1.15}, {"member": "NiSi₂(111)", "rev-vdW-DF2": 1.01, "r²SCAN+rVV10": 1.05, "optB88-vdW": 1.0, "RPBE": 1.11}, {"member": "TaSi₂(10-12)", "note": "CH3C(CH2)N* moves an atom of the slab by 0.9 Å, so it doesn't simply lie on the face as that was cut. The top moves an atom of the slab by 0.82 Å, so it doesn't simply lie on the face as that was cut.", "rev-vdW-DF2": 1.29, "r²SCAN+rVV10": 1.43, "optB88-vdW": 1.31, "RPBE": 1.42}, {"member": "η₂-CuAl(001)", "rev-vdW-DF2": 1.11, "r²SCAN+rVV10": 1.2, "optB88-vdW": 1.11, "RPBE": 1.23}, {"member": "θ-CuAl₂(001)", "note": "CH2C(CH2)N* moves an atom of the slab by 1.01 Å, so it doesn't simply lie on the face as that was cut. The top moves an atom of the slab by 0.88 Å, so it doesn't simply lie on the face as that was cut.", "rev-vdW-DF2": 1.12, "r²SCAN+rVV10": 1.37, "optB88-vdW": 1.01, "RPBE": 1.13}], "agreement": {"margin": 0.05, "all methods but RPBE": {"on_each_member's_sign": {"agree": 7, "disagree": 0}, "on_each_pair's_order": {"agree": 16, "disagree": 2, "too_close_to_tell": 3}}, "all methods": {"on_each_member's_sign": {"agree": 7, "disagree": 0}, "on_each_pair's_order": {"agree": 15, "disagree": 2, "too_close_to_tell": 4}}, "r²SCAN+rVV10 against rev-vdW-DF2": {"on_each_member's_sign": {"agree": 7, "disagree": 0}, "on_each_pair's_order": {"agree": 17, "disagree": 0, "too_close_to_tell": 4}, "mean_difference": 0.0986, "mean_absolute_difference_as_percent_of_the_mean_size": 10.2, "mean_absolute_difference_in_changes_between_members_as_percent_of_their_mean_size": 44.3}, "optB88-vdW against rev-vdW-DF2": {"on_each_member's_sign": {"agree": 7, "disagree": 0}, "on_each_pair's_order": {"agree": 17, "disagree": 0, "too_close_to_tell": 4}, "mean_difference": 0.00143, "mean_absolute_difference_as_percent_of_the_mean_size": 4.6, "mean_absolute_difference_in_changes_between_members_as_percent_of_their_mean_size": 34.4}, "RPBE against rev-vdW-DF2": {"on_each_member's_sign": {"agree": 7, "disagree": 0}, "on_each_pair's_order": {"agree": 16, "disagree": 0, "too_close_to_tell": 5}, "mean_difference": 0.0914, "mean_absolute_difference_as_percent_of_the_mean_size": 8.9, "mean_absolute_difference_in_changes_between_members_as_percent_of_their_mean_size": 21.7}}}]}